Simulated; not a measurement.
{"defect": "a dangling bond on N, backed by two Si and one Ga", "passivant": "F", "place": "1.1 Å into the amorphous Si₃N₄ from interface 1, the Ga face, (0001), of GaN under Si₃N₄", "stack": "Si₃N₄ on the polar faces of GaN", "series": ["one dangling bond's passivants (at H152, a dangling bond on N, backed by two Si and one Ga) in a stack of Si₃N₄ on the polar faces of GaN, by the passivant", "F on the dangling bonds in a stack of Si₃N₄ on the polar faces of GaN", "F, at the dangling bond that H152 leaves in a stack of Si₃N₄ on the polar faces of Al₀.₂₅Ga₀.₇₅N, and in stacks of the same bonding, by the channel's share of Al"], "model": "The clean cell has 292 atoms and is 11.5 × 11.5 Å in the plane. It repeats 12 Å of GaN and 11 Å of amorphous Si₃N₄, with no vacuum. In the plane the GaN has r²SCAN's lattice constant (a = 3.184 Å). The film is one small network of about 3.0 g/cm³, which stands in for the glass. 10% of its atoms are H, which its band edges and permittivity leave out. Interface 1 has 13 Ga–N bonds to the film. Interface 2 has seven N–Si bonds to the film, with three threefold N atoms left unbonded to it. Both faces' bonding was chosen by counting electrons, to fill every bond and to offset the crystal's polarisation. In r²SCAN the highest filled level, which lies mostly on N in the film, is 0.4 eV over the channel's valence edge. The cell has one twofold N atom, five fourfold N atoms and one fivefold Si atom. The cell is one of 48 networks that were annealed by switching bonds under a model of springs, with 21 H atoms on chosen sorts of site. The learned potential PET-MAD relaxed the lowest, and r²SCAN chose among eight for a low energy, a clean gap, a small field in the channel and a usual density. The cell was aged until 47 anneals and pushes with PET-MAD proposed nothing that r²SCAN put 0.01 eV lower. r²SCAN then relaxed its atoms and its period. A real interface has many local structures, and this is only one.", "method": "Plane-wave PAW DFT in our DFT code, with waves that fade out about a cutoff of 510 eV and end at 561, the one k-point (¼, ¼, ¼) and 0.01 eV of Gaussian smearing. The meta-GGA r²SCAN and the screened hybrid HSE06 each relaxed all the atoms, at a fixed lattice. The learned potential PET-MAD, which knows no charge, relaxed 12 starts of the bare defect and 40 with the passivant, and proposed their forms. Rough neutral single points, and then the relaxed states' orbitals, suggested which charges could be stable with the Fermi level between about 0.0 and 4.8 eV on HSE06's scale below. No charge past ±4 was tried, nor past ±2 in a cell that differs from the clean one only by an O atom or an added H. r²SCAN relaxed the likeliest forms, and any that were built by rule, with the charge +1, 0 or −1 when bare and +4, +3, +2, +1, 0, −1 or −2 with the passivant. In each charge that the passivated one held, it also relaxed any new form among the lowest two that another learned potential found from those forms and 32 or more distortions. For the passivated defect that search had two rounds, whose starts and forms are counted together, repeats included. The second had more and other distortions, and handed up to twice as many forms to r²SCAN. HSE06 relaxed the lowest of them, and further starts. Each charge's lowest state was then solved again with a free spin and a search for lower electronic states. A charge counts only if it stays at the defect, and its periodic images are removed by this study's own solution of Komsa and Pasquarello's model for layered dielectrics. The single points are only of the charges that HSE06 holds. So small a cell can't show a shallow level. A layer's band edges are calculated apart, in the same functional on a k-mesh, and lined up by the potential at its inner atoms. They are the bulk material's, and lack a thin layer's confinement, though a monolayer's are those of the lone sheet. A crystal's have r²SCAN's shift from spin–orbit coupling, which nothing else has, and a glass's lie in the tails of its bands. No energy has vibrations or temperature.", "known_errors": "Against 10 measured activation energies of H₂'s reaction with dangling bonds and of the H's loss, with zero-point terms, HSE06 was 0.35 eV off on average (16% of their size). That missed our marks, but beat predicting no change between like cases. The others' mean misses were: HISS 0.36 eV (17%), r²SCAN 0.39 eV (18%). At the Si and Ge of a channel, its barriers counted from H₂ in the gas were on average 0.33 eV too low (21%), and its energies to free an H atom 0.48 eV too high (18%). Some of the measured barriers count from H₂ dissolved in the oxide, which could move that first error by 0.1 eV (6%) either way. Those are all in Si, SiGe, SiC or SiO₂, and no other material's, passivant's or step's energy was checked. r²SCAN's anharmonic X–H stretches were on average 2.6% from 12 measured ones, some of them on free surfaces. That failed our check, as it did no better between like cases than predicting no change. Against 10 measured levels of dangling bonds at Si and SiC under SiO₂, HSE06 was 0.58 eV off on average (28% of the gap). That failed our check, as it did no better between like cases than predicting no change. On Si its +1/0 levels were on average 0.31 eV too low (28%), and its 0/−1 levels 0.13 eV too high (12%). On SiC those of a C adatom over a second-layer C, which may not be the measured centre, were 2.01 eV too high (62%). On the hollow site, which was tried afterwards, its +1/0 level was 0.43 eV too low (13%), and its 0/−1 level 0.92 eV too high (28%). Against 46 measured levels of main-group defects in bulk crystals, placed in the middle of such stacks' channels, HSE06 gave a value for 43, and was 0.13 eV off on average (7% of the gap). That missed our marks, but beat predicting no change between like cases. Against 24 measured levels of transition metals placed likewise, HSE06 was 0.18 eV off on average (13% of the gap). That passed our check. Against 9 measured levels in insulators, which are less surely assigned, HSE06 gave a value for 7, and was 0.54 eV off on average (8% of the insulator's calculated gap), mostly too low. That missed our marks, but beat predicting no change between like cases. Against 36 measured valence offsets at insulators, HSE06 was 0.73 eV off on average (36% of their size), mostly too low. That missed our marks, but beat predicting no change between like cases. HSE06's isotropic hyperfine couplings were a median of 22% from 9 measured ones. That missed our marks, but beat predicting no change between like cases. This stack's HSE06 barrier for holes from amorphous Si₃N₄ into GaN, at its (0001) face, is 0.10 eV (23%) over the median of 4 laboratories' measurements, which span 1.6 eV. This stack's HSE06 barrier for holes from GaN into amorphous Si₃N₄, at its (000-1) face, is 0.51 eV (11% of the latter layer's calculated gap) under the median of 2 laboratories' measurements. At the nitride's K centre (a dangling bond on Si with three N behind it), HSE06 had the neutral's spin on that Si, as measured, at 6 of 6 sites, and the measured negative U at 2 of 6 sites (with no value at 1). The mean of its two levels was 1.22 eV too low (27% of the gap). This is no independent check. A 4×4 k-mesh moved r²SCAN's formation energies of seven defects by up to 0.03 eV (about 1%) in a stack on Si that is 12 Å wide, and a Si vacancy's by 0.18 eV (about 5%) in one of 11 Å. The search for forms had one round unless the method says two, and it can miss a lower one, above all in a glass. After one round, a harder search put some charge over 0.1 eV lower in r²SCAN in 18 of 70 random defects, by 0.55 eV on average (19% of those formation energies) and up to 1.3. After two, a third round did so in 8 of 50 others, by 0.47 eV on average (23% of those formation energies) and up to 1.0. A state with fewer than two unpaired electrons had our DFT code's light search for lower electronic states, and its standard one lowered none of 180 such states. In 139 defects, VASP's r²SCAN levels on the same structures differed by 0.02 eV on average (0.8% of the first layer's HSE06 gap). In 73 cases drawn at random, a wider search from another seed found a passivated form over 0.1 eV lower in r²SCAN for 21, by up to 3.44 eV (74% of its binding energy). In 69 cases, VASP's r²SCAN binding energy on the same structures differed by 0.03 eV on average (0.5%).", "notes": ["The stack was built round an H atom at this site, so a larger passivant may have less room than one that was there as the insulator grew.", "In each charge the search preferred forms in which the passivant stays as a cap on that atom. One with other bonds can be lower.", "In HSE06's charge −1 the passivant has left the defect's own atoms, and bonds to Ga137.", "In HSE06's charge −2 the passivant has left the defect's own atoms, and bonds to Ga137.", "The lone interstitial: In HSE06's charge −1 it brings the new bonds Si190–N245, Si206–N269 and Si206–F293. Charge +1 is lower in part of the gap, with holes in a new bond between two of the stack's anions beside the F.", "Where a charge has rebonded, that goes into its binding and reaction energies too.", "In HSE06 the valence band of amorphous Si₃N₄ reaches into the gap of GaN, to 0.50 eV, so a level or a Fermi level under that lies in that band.", "Bare: The defect may have further levels in its own layer's wider gap, since a charge whose orbital lies in the bands of GaN can't be kept on it here.", "Bare: A level within about 1 eV of an edge of amorphous Si₃N₄ may be that of a carrier which the glass traps by itself, beside the defect.", "With the passivant: In HSE06's charge −1 and −2 every held start rebonded, so that the defect left the site at which it was made, or spread into the glass. A level to a charge that stayed includes that rearrangement, which needn't be undone when the carrier returns.", "With the passivant: In r²SCAN charge 0 lies 0.74 eV lower, by its relaxation alone, once the defect has moved to a site nearby, which isn't counted here.", "With the passivant: In HSE06's charge 0, −1 and −2 one of the stack's own H atoms has left its bond (N185–H186), which makes another defect. Its energy and levels include that reaction.", "With the passivant: The defect may have further levels in its own layer's wider gap, since a charge whose orbital lies in the bands of GaN can't be kept on it here.", "With the passivant: A level within about 1 eV of an edge of amorphous Si₃N₄ may be that of a carrier which the glass traps by itself, beside the defect."], "conventions": "Edges, levels and orbitals count from each functional's own valence edge of GaN, where that layer comes nearest to the bare defect, though a lone interstitial inside that layer counts from the edge at its own place. A built-in field makes that edge vary with depth, which moves any energy that changes the charge. A binding energy is what it takes to remove the passivant, and a reaction energy is negative where passivation gives energy off. An energy at an edge or at mid-gap has the Fermi level there in GaN, and each defect in its lowest held charge. Atoms keep their numbers in the clean stack, added ones follow those, and z runs across the layers. Each near atom is at its periodic image nearest the defect, so a bond may cross the cell's edge. An IAO charge is an atom's charge in our DFT code's intrinsic atomic orbitals.", "band_edges_eV": {"HSE06": {"GaN": {"valence": 0.0, "conduction": 3.21}, "amorphous Si₃N₄": {"valence": 0.5, "conduction": 4.94}}, "HISS": {"GaN": {"valence": 0.0, "conduction": 4.06}, "amorphous Si₃N₄": {"valence": 0.4, "conduction": 5.68}}, "TASK": {"GaN": {"valence": 0.0, "conduction": 3.11}, "amorphous Si₃N₄": {"valence": 0.57, "conduction": 5.08}}, "r²SCAN": {"GaN": {"valence": 0.0, "conduction": 2.36}, "amorphous Si₃N₄": {"valence": 0.56, "conduction": 4.12}}, "G₀W₀ from HSE06, in the bulk crystal, on HSE06's scale, with no like correction to the defect's levels": {"known_error": "G₀W₀'s edges aren't shown to be better than the hybrids'. It has no vertex terms or vibrations, its gap of Si is 1.41 eV, or 26% over the 1.12 measured at room temperature, and a start from r²SCAN made seven crystals' gaps 6 to 15% narrower.", "GaN": {"valence": -0.8, "conduction": 3.11}}}, "binding_energy_eV": {"against a free F atom": {"with both in charge 0": {"HSE06": 1.19, "HISS": 1.18, "r²SCAN": 1.25}, "at mid-gap": {"r²SCAN": 2.54}, "at the conduction edge": {"HSE06": 3.64, "HISS": 3.94, "r²SCAN": 3.72}}, "against interstitial F, as found at one place 4.7 Å into the amorphous Si₃N₄": {"at mid-gap, with that as the fluoride ion": {"r²SCAN": -0.71}, "at the conduction edge, with that as the fluoride ion": {"HSE06": -0.65, "r²SCAN": -0.71}, "at mid-gap, with that in its lowest charge, which in HSE06 is +1": {"r²SCAN": -1.27}}}, "reaction_energy_at_mid-gap_eV": {"exchanging atoms with F₂ molecules": {"r²SCAN": -1.68}, "from HF, giving off 1/2 H₂": {"r²SCAN": 1.14}}, "effect on the gap of GaN": {"bare, it has a deep level in the gap; with the passivant, it has a deep level in the gap, with a charge that has rebonded, apart from carriers that the stack's own atoms trap beside it": ["HSE06", "HISS", "TASK", "r²SCAN"]}, "lowest_held_charges_as_the_Fermi_level_rises_through_that_gap": {"bare": {"HSE06": ["+1", "0", "−1"], "HISS": ["+1", "0", "−1"], "TASK": ["+1", "0", "−1"], "r²SCAN": ["+1", "0", "−1"]}, "passivated": {"HSE06": ["+1 (with carriers in a trap beside the site)", "0", "−1 (with carriers in a trap beside the site)", "−2"], "HISS": ["+1 (with carriers in a trap beside the site)", "0", "−1 (with carriers in a trap beside the site)", "−2"], "TASK": ["−1 (with carriers in a trap beside the site)", "−2"], "r²SCAN": ["−1 (with carriers in a trap beside the site)", "−2"]}}, "charge_transition_levels_eV": {"bare": {"+1/0": {"HSE06": 1.29, "HISS": 1.57, "TASK": 0.48, "r²SCAN": 0.5}, "0/−1": {"HSE06": 1.55, "HISS": 1.92, "TASK": 1.11, "r²SCAN": 1.14}}}, "bare_at_mid-gap_in_HSE06": [{"charge": "−1", "net_spin_moment_mu_B": 0, "atoms": [{"atom": "N151", "bonds_angstrom": {"Si208": 1.729, "Si211": 1.736, "Ga148": 1.881}, "bond_angles_degrees": [107.6, 116.4, 119.1], "iao_charge": -1.08, "iao_charge_in_the_clean_stack": -0.93}], "largest_move_of_a_host_atom_angstrom": {"within 5 Å": 0.18, "beyond": 0.08}, "localised_orbitals": [{"eV": 1.01, "spin": "both", "filling": 1.0, "share_on_the_near_atoms": 0.86, "largest_shares": {"N151": 0.45, "N185": 0.11, "N253": 0.1, "N243": 0.08}}], "included_correction_for_periodic_images_eV": 0.12}], "passivated_in_HSE06": [{"charge": "+1", "net_spin_moment_mu_B": 1, "atoms": [{"atom": "F293", "bonds_angstrom": {"N151": 1.453}, "iao_charge": -0.23}, {"atom": "N151", "bonds_angstrom": {"F293": 1.453, "Si211": 1.861, "Si208": 1.861, "Ga148": 2.068}, "bond_angles_degrees": [80.8, 102.4, 107.0, 117.7, 120.1, 123.9], "iao_charge": -0.51, "iao_charge_in_the_clean_stack": -0.93}, {"atom": "N261", "bonds_angstrom": {"Si193": 1.781, "Si214": 1.796, "Ga138": 2.097}, "bond_angles_degrees": [102.8, 119.8, 137.3], "iao_charge": -0.73, "iao_charge_in_the_clean_stack": -1.07}], "new_bonds_angstrom": {"N151–F293": 1.45}, "largest_move_of_a_host_atom_angstrom": {"within 5 Å": 0.36, "beyond": 0.09}, "hirshfeld_spins": {"N261": 0.62, "N281": 0.16}, "hyperfine_couplings_MHz": [{"atom": "N261", "isotope": "N-14", "isotropic": 28.9, "principal_values": [-6.4, -6.0, 99.0]}, {"atom": "N281", "isotope": "N-14", "isotropic": 34.7, "principal_values": [25.1, 25.4, 53.6]}, {"atom": "Si193", "isotope": "Si-29", "isotropic": 30.6, "principal_values": [29.7, 30.5, 31.8]}, {"atom": "Si214", "isotope": "Si-29", "isotropic": 18.0, "principal_values": [17.0, 18.1, 18.8]}], "localised_orbitals": [{"eV": 1.33, "spin": "down", "filling": 0.0, "share_on_the_near_atoms": 0.65, "largest_shares": {"N261": 0.58, "N281": 0.15}}, {"eV": 4.61, "spin": "up", "filling": 0.0, "share_on_the_near_atoms": 0.47, "largest_shares": {"N151": 0.18, "F293": 0.11, "Si201": 0.05, "N243": 0.03}}, {"eV": 4.63, "spin": "down", "filling": 0.0, "share_on_the_near_atoms": 0.48, "largest_shares": {"N151": 0.18, "F293": 0.12, "Si201": 0.05, "N243": 0.03}}], "included_correction_for_periodic_images_eV": 0.12}, {"charge": "0", "net_spin_moment_mu_B": 0, "atoms": [{"atom": "F293", "bonds_angstrom": {"N151": 1.435}, "iao_charge": -0.23}, {"atom": "N151", "bonds_angstrom": {"F293": 1.435, "Si208": 1.85, "Si211": 1.865, "Ga148": 2.017}, "bond_angles_degrees": [98.0, 101.7, 107.4, 107.9, 117.1, 121.3], "iao_charge": -0.49, "iao_charge_in_the_clean_stack": -0.93}, {"atom": "N185", "bonds_angstrom": {"Si194": 1.759, "Si193": 1.761, "Si199": 1.78}, "bond_angles_degrees": [85.3, 125.8, 148.2], "iao_charge": -1.05, "iao_charge_in_the_clean_stack": -1.0}, {"atom": "H186", "bonds_angstrom": {"N291": 1.004}, "iao_charge": 0.3, "iao_charge_in_the_clean_stack": 0.3}, {"atom": "Si194", "bonds_angstrom": {"N280": 1.712, "N242": 1.755, "N185": 1.759, "N277": 1.83}, "bond_angles_degrees": [89.8, 91.0, 105.8, 107.4, 124.7, 134.9], "iao_charge": 1.46, "iao_charge_in_the_clean_stack": 1.47}, {"atom": "N291", "bonds_angstrom": {"H186": 1.004, "Si229": 1.65, "Si203": 1.684}, "bond_angles_degrees": [113.7, 119.6, 122.2], "iao_charge": -1.05, "iao_charge_in_the_clean_stack": -1.12}], "new_bonds_angstrom": {"N151–F293": 1.43, "N185–Si194": 1.76, "H186–N291": 1.0}, "broken_bonds_angstrom": {"N185–H186": 2.85, "Si194–N291": 2.68}, "largest_move_of_a_host_atom_angstrom": {"within 5 Å": 2.45, "beyond": 0.25}, "included_correction_for_periodic_images_eV": 0.0}, {"charge": "−1", "net_spin_moment_mu_B": 1, "atoms": [{"atom": "F293", "bonds_angstrom": {"Ga137": 1.889}, "iao_charge": -0.52}, {"atom": "N151", "bonds_angstrom": {"Si211": 1.746, "Si208": 1.746, "Ga148": 1.91}, "bond_angles_degrees": [104.3, 115.2, 116.2], "iao_charge": -1.08, "iao_charge_in_the_clean_stack": -0.93}, {"atom": "N261", "bonds_angstrom": {"Si193": 1.823, "Si214": 1.856, "Ga138": 2.055}, "bond_angles_degrees": [107.0, 114.0, 136.2], "iao_charge": -0.66, "iao_charge_in_the_clean_stack": -1.07}, {"atom": "Ga137", "bonds_angstrom": {"F293": 1.889, "N121": 1.915, "N124": 1.923, "N132": 1.936}, "bond_angles_degrees": [87.1, 87.7, 108.4, 113.4, 121.0, 139.0], "iao_charge": 0.96, "iao_charge_in_the_clean_stack": 0.71}, {"atom": "H160", "bonds_angstrom": {"Si201": 1.446}, "iao_charge": -0.11, "iao_charge_in_the_clean_stack": -0.18}, {"atom": "N157", "bonds_angstrom": {"H158": 1.021, "Si214": 1.711, "Ga140": 1.918}, "bond_angles_degrees": [104.7, 105.6, 119.7], "iao_charge": -0.98, "iao_charge_in_the_clean_stack": -0.85}, {"atom": "Si201", "bonds_angstrom": {"H160": 1.446, "N278": 1.741, "N272": 1.757, "N241": 1.784}, "bond_angles_degrees": [91.4, 102.7, 104.2, 104.4, 110.8, 141.2], "iao_charge": 1.23, "iao_charge_in_the_clean_stack": 1.39}, {"atom": "N185", "bonds_angstrom": {"Si193": 1.719, "Si199": 1.763, "Si194": 1.814}, "bond_angles_degrees": [87.5, 130.4, 137.3], "iao_charge": -1.07, "iao_charge_in_the_clean_stack": -1.0}], "new_bonds_angstrom": {"Ga137–F293": 1.89, "H160–Si201": 1.45, "N185–Si194": 1.81, "H186–N291": 1.03}, "broken_bonds_angstrom": {"Ga137–H160": 2.5, "N157–Si201": 2.79, "N185–H186": 2.52}, "largest_move_of_a_host_atom_angstrom": {"within 5 Å": 2.15, "beyond": 0.26}, "hirshfeld_spins": {"N261": 0.72}, "hyperfine_couplings_MHz": [{"atom": "N261", "isotope": "N-14", "isotropic": 36.6, "principal_values": [-3.1, -2.6, 115.7]}, {"atom": "F293", "isotope": "F-19", "isotropic": 51.5, "principal_values": [23.3, 23.9, 107.3]}, {"atom": "Si193", "isotope": "Si-29", "isotropic": 31.5, "principal_values": [30.4, 31.3, 32.8]}, {"atom": "N281", "isotope": "N-14", "isotropic": 21.3, "principal_values": [17.0, 17.1, 29.8]}], "localised_orbitals": [{"eV": 0.59, "spin": "up", "filling": 1.0, "share_on_the_near_atoms": 0.6, "largest_shares": {"N151": 0.34, "N253": 0.13, "N243": 0.06, "N185": 0.06}}, {"eV": 0.6, "spin": "down", "filling": 1.0, "share_on_the_near_atoms": 0.6, "largest_shares": {"N151": 0.33, "N253": 0.12, "N243": 0.07, "N185": 0.06}}, {"eV": 2.45, "spin": "down", "filling": 0.0, "share_on_the_near_atoms": 0.76, "largest_shares": {"N261": 0.66}}], "included_correction_for_periodic_images_eV": 0.11, "near_atoms_angstrom": {"N151": [-0.35, 0.38, -0.11], "Si208": [-1.96, -0.15, 0.29], "Ga148": [-0.22, 0.11, -1.99], "Si211": [0.07, 1.97, 0.48], "N185": [0.85, -1.85, 1.88], "Si199": [-0.72, -1.29, 2.46], "N169": [-2.05, -0.35, 1.98], "N276": [1.73, 2.32, -0.03], "N266": [-2.28, -1.77, -0.22], "N122": [1.1, -1.24, -2.55], "Si193": [2.33, -1.01, 1.68], "N275": [-0.09, 2.08, 2.24], "N261": [3.14, -0.45, 0.14], "N253": [-1.16, 3.06, -0.13], "N243": [-3.11, 1.04, -0.14], "N123": [0.22, 1.88, -2.7], "H159": [0.36, -3.35, -0.39], "N286": [2.16, 0.45, 2.66], "Ga138": [2.86, -0.72, -1.87], "F293": [2.88, -2.93, -0.64], "Si194": [0.32, -3.53, 2.32], "H158": [-4.62, -0.83, 0.18], "Si214": [4.87, 0.06, 0.6], "N124": [4.2, -1.91, -2.66], "N121": [1.92, -4.35, -2.63], "N278": [-4.02, -3.45, 1.36], "Ga137": [3.66, -3.69, -2.18], "N157": [-5.57, -1.13, -0.06], "H160": [4.8, -3.19, -0.01], "Ga140": [-5.52, -1.41, -1.95], "Si201": [5.86, -3.79, 0.77], "N241": [5.03, -4.43, 2.22], "N272": [-5.03, -5.09, -0.24], "N132": [4.96, -5.05, -2.63]}}, {"charge": "−2", "net_spin_moment_mu_B": 0, "atoms": [{"atom": "F293", "bonds_angstrom": {"Ga137": 1.948}, "iao_charge": -0.51}, {"atom": "N151", "bonds_angstrom": {"Si208": 1.741, "Si211": 1.745, "Ga148": 1.906}, "bond_angles_degrees": [104.2, 115.2, 117.0], "iao_charge": -1.08, "iao_charge_in_the_clean_stack": -0.93}, {"atom": "Ga137", "bonds_angstrom": {"N124": 1.929, "N121": 1.94, "F293": 1.948, "N132": 1.968}, "bond_angles_degrees": [81.6, 87.2, 105.0, 111.9, 117.6, 152.3], "iao_charge": 0.94, "iao_charge_in_the_clean_stack": 0.71}, {"atom": "H160", "bonds_angstrom": {"Si201": 1.528}, "iao_charge": -0.2, "iao_charge_in_the_clean_stack": -0.18}, {"atom": "N185", "bonds_angstrom": {"Si193": 1.744, "Si199": 1.754, "Si194": 1.808}, "bond_angles_degrees": [87.5, 131.6, 136.8], "iao_charge": -1.07, "iao_charge_in_the_clean_stack": -1.0}, {"atom": "H186", "bonds_angstrom": {"N291": 1.03}, "iao_charge": 0.33, "iao_charge_in_the_clean_stack": 0.3}], "new_bonds_angstrom": {"Ga137–F293": 1.95, "H160–Si201": 1.53, "N185–Si194": 1.81, "H186–N291": 1.03}, "broken_bonds_angstrom": {"Ga137–H160": 2.09, "N185–H186": 2.47}, "largest_move_of_a_host_atom_angstrom": {"within 5 Å": 2.11, "beyond": 0.27}, "localised_orbitals": [{"eV": 0.99, "spin": "both", "filling": 1.0, "share_on_the_near_atoms": 0.47, "largest_shares": {"N151": 0.25, "N278": 0.1, "N243": 0.07, "N272": 0.06}}], "included_correction_for_periodic_images_eV": 0.42}], "higher_forms_with_the_passivant": {"charge 0": {"r²SCAN": [{"eV_higher": 0.45, "net_spin_moment_mu_B": 0, "new_bonds_angstrom": {"N151–F293": 1.51}}]}, "charge −1": {"r²SCAN": [{"eV_higher": 0.91, "net_spin_moment_mu_B": 1, "new_bonds_angstrom": {"N185–Si194": 1.72, "H186–N291": 1.0, "Si193–F293": 1.7}, "broken_bonds_angstrom": {"N185–H186": 2.65, "Si194–N291": 2.85}}, {"eV_higher": 1.13, "net_spin_moment_mu_B": 1, "new_bonds_angstrom": {"Ga138–F293": 1.95, "Ga141–F293": 2.17, "Ga148–F293": 1.98}}]}, "charge −2": {"r²SCAN": [{"eV_higher": 1.8, "net_spin_moment_mu_B": 0, "new_bonds_angstrom": {"Ga138–F293": 1.9, "Ga141–F293": 2.07, "Ga148–F293": 2.0}}]}}, "charges_tried_and_not_held_with_the_passivant": {"HSE06": {"+2": "a hole lay in the stack's own filled states, wholly or in part"}, "r²SCAN": {"+4": "a hole lay in the stack's own filled states, wholly or in part", "+3": "the charge or a change of bonds went elsewhere in the stack"}}, "run_times": ["r²SCAN relaxation in our DFT code, 19 runs (291 to 293 atoms): 60 to 1,205 s each on 16 vCPUs (AMD EPYC, Intel Xeon).", "search of the defect's forms with the learned potential PET-MAD, 5 runs (291 to 293 atoms): 190 to 980 s each on 16 vCPUs (AMD EPYC, Intel Xeon).", "r²SCAN single point with a search for lower states in our DFT code, 4 runs (291 to 292 atoms): 124 to 340 s each on 16 vCPUs (AMD EPYC, Intel Xeon).", "r²SCAN rough single points on the proposed forms in our DFT code, 11 runs (291 to 293 atoms): 140 to 349 s each on 16 vCPUs (AMD EPYC, Intel Xeon, Intel Xeon 6975P-C).", "HSE06 relaxation in our DFT code, 3 runs (292 to 293 atoms): 446 to 520 s each on 16 vCPUs (AMD EPYC, Intel Xeon).", "HSE06 single point with a search for lower states in our DFT code, 4 runs (292 to 293 atoms): 599 to 805 s each on 32 vCPUs (AMD EPYC).", "HSE06 relaxation in our DFT code, 3 runs (291 atoms): 16 to 31 s each on one H200.", "HSE06 single point with a search for lower states in our DFT code, 3 runs (291 atoms): 38 to 51 s each on one H200.", "HISS single point with a search for lower states in our DFT code, 3 runs (291 atoms): 57 to 95 s each on one H200.", "HISS single point with a search for lower states in our DFT code (292 atoms): 620 s on 32 vCPUs (AMD EPYC).", "TASK single point with a search for lower states in our DFT code, 4 runs (291 to 292 atoms): 135 to 934 s each on 16 vCPUs (AMD EPYC, Intel Xeon).", "r²SCAN relaxation in our DFT code, 31 runs (292 to 293 atoms): 12 to 39 s each on one H100.", "relaxations with a learned potential, and not DFT, 15 runs (292 to 293 atoms): 4 to 19 s each on one shared H100.", "r²SCAN single point with a search for lower states in our DFT code, 11 runs (292 to 293 atoms): 13 to 22 s each on one H100.", "HSE06 relaxation in our DFT code, 6 runs (292 atoms): 20 to 55 s each on one H100.", "HSE06 single point with a search for lower states in our DFT code, 4 runs (292 atoms): 39 to 47 s each on one H100.", "HISS single point with a search for lower states in our DFT code, 4 runs (292 atoms): 53 to 74 s each on one H100.", "TASK single point with a search for lower states in our DFT code, 4 runs (292 atoms): 13 to 19 s each on one H100.", "HSE06 relaxation in our DFT code (293 atoms): 1,140 s on 32 vCPUs (Intel Xeon)."]}